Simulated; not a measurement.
{"formula": "BaCuSi2O6", "space_group": "I4/mmm", "property": "surface energy and band edges", "of": {"face": "(1 1 2)", "termination": "O, with Si at 1.54 Å, O at 1.86 Å, CuO4 at 2.27 Å and Ba2Si2 at 3.22 Å beneath it as cut"}, "method": {"name": "r²SCAN on a slab", "program": "dft"}, "notes": ["The cut isn't flat, but goes round some atoms.", "The cut breaks 16.0 Ba–O (2.92 to 3.21 Å) and 5.3 Cu–O (1.93 Å) bonds per nm², for the two new faces together.", "The slab is bare and stoichiometric. A learned potential (PET-OMat) chose its cut and starting positions, from which r²SCAN relaxed it, with its middle held.", "The remaining notes are on the crystal's structure and ground state.", "r²SCAN can choose the wrong magnetic order, or give one to a crystal that really has none."], "caution": "The crystal's structure or ground state is in some doubt; see the notes after the results.", "values": {"surface_energy_J_per_m2": null, "ionisation_energy_eV": null, "electron_affinity_eV": null}, "structure": {"cell": {"a": 7.117, "c": 10.972}, "sites": [["Ba", "4d", 0, 0.5, 0.25], ["Cu", "4e", 0, 0, 0.3762], ["Si", "8h", 0.2264, 0.2264, 0], ["O", "8i", 0.265, 0, 0], ["O", "16m", 0.1916, 0.1916, 0.3743]], "relaxed_in": "r²SCAN", "starting_structure": "a calculated one from the Materials Project", "slab": {"atoms": 100, "thickness_A": 18.5, "surface_cell": {"a": 7.44, "b": 10.06, "gamma": 90.0}}}, "ground_state": {"method": "r²SCAN", "program": "dft", "energy_above_hull_meV_per_atom": 7, "magnetic_order": "antiferromagnetic"}, "notes_on_the_results": {"notes": ["The slab, or the cell that it's set against, may not have kept the crystal's state of spins and orbitals, since the slab has under a quarter of that cell's gap. More than 3.5 Å below the face, neighbouring atoms move 0.5 Å against each other as the slab relaxes, so it may no longer be a piece of this crystal. So its figures are unreliable, and none is given as a value.", "The remaining notes are on the crystal's structure and ground state.", "The crystal lies 7 meV per atom above another structure of this formula, a measured one (COD 2102629) in space group I4_1/acd.", "Without a U, the gap in r²SCAN of a compound with moments on an open d shell can be several times too narrow."], "on_the_method": {"known_error": "None applies, since it gives no value."}}, "run_times": {"this_property": ["The learned potential PET-OMat, first guess at the structure, which DFT may not use (20 atoms): 11 s on 4 vCPUs (AMD EPYC).", "The learned potential PET-OMat, screening and relaxations of candidate slabs, 4 runs: from 2.1 min (at most 96 atoms, 1 face) to 20 min (at most 200 atoms, 6 faces) on 16 vCPUs, summing to 48 min.", "r²SCAN relaxation in a fixed cell, 7 runs (spin-polarised, cell with vacuum): from 29 s (40 atoms, 9 k-points, 5 steps) to 13 min (100 atoms, 20 k-points, 10 steps) on 16 vCPUs (AMD EPYC), summing to 28 min.", "r²SCAN single point, 8 runs (spin-polarised): from 20 s (40 atoms, 9 k-points, cell with vacuum) to 15 min (100 atoms, 48 k-points, cell with vacuum) on 16 vCPUs (AMD EPYC), summing to 23 min.", "r²SCAN single point, 4 runs (spin-polarised): from 68 s (20 atoms, 45 k-points) to 3.4 min (20 atoms, 120 k-points) on 4 vCPUs (AMD EPYC), summing to 9.6 min.", "r²SCAN single point with band energies, 3 runs (spin-polarised, cell with vacuum): from 82 s (60 atoms, 9 k-points, bands at 16 k-points) to 17 min (100 atoms, 48 k-points, bands at 14 k-points) on 16 vCPUs (AMD EPYC), summing to 21 min.", "r²SCAN single point with band energies (20 atoms, 3×3×3 k-mesh, bands at 1 k-point, spin-polarised): 31 s on 4 vCPUs (AMD EPYC).", "HSE06 single point with band energies (20 atoms, 3×3×3 k-mesh, bands at 3 k-points, spin-polarised): 87 s on 16 vCPUs (AMD EPYC).", "HSE06 single point, 2 runs (40 atoms, spin-polarised, cell with vacuum): 26 min (4 k-points) and 54 min (9 k-points) on 16 vCPUs (AMD EPYC).", "HSE06 single point, with its SCF unconverged (40 atoms, 9 k-points, spin-polarised, cell with vacuum): 4.8 min on 16 vCPUs (AMD EPYC).", "Together these used 55 vCPU-hours.", "These runs were for 3 cuts of its faces together."]}}